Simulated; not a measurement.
{"material": "amorphous Al₅₄Ba₂₅Si₁₆Zr₅ oxide", "nominal_atomic_percent": {"Al": 21.77, "Ba": 10.08, "O": 59.68, "Si": 6.45, "Zr": 2.02}, "how_its_cells_were_made": "The learned potential PET-MAD-S 1.6 cooled 6 melts of about 101 atoms (starting temperature 3200 to 4100 K) at 71 to 90 K/ps, with its pressure corrected to DFT's, to 45% of their starting temperature, and then to 300 K in a few ps. VASP, in r²SCAN+rVV10 without spin, then relaxed each glass's atoms and volume at 0 K. Springs kept the hot anions from pairing. So fast a quench leaves more disorder than a real glass has, and the composition may really crystallise or unmix.", "cell": "Number 1 of 6. One cell's values scatter about the glass's.", "atoms_in_the_cell": {"Al": 22, "Ba": 10, "O": 59, "Si": 6, "Zr": 2}, "structure": {"method": "A learned potential's quench, last relaxed in r²SCAN+rVV10 by our DFT code.", "cubic_cell_side_angstrom": 11.414, "positions_angstrom": {"Al": [[5.88, 10.24, 7.24], [10.95, 11.21, 5.1], [2.93, 6.1, 6.04], [8.2, 1.31, 7.35], [4.57, 5.96, 2.13], [0.13, 5.86, 4.39], [3.37, 3.88, 4.04], [1.41, 9.34, 10.49], [0.41, 3.17, 3.1], [8.75, 10.1, 7.52], [3.97, 1.43, 7.28], [10.57, 2.99, 5.81], [4.97, 1.28, 3.88], [10.4, 7.69, 9.55], [10.4, 5.09, 7.81], [6.88, 4.67, 1.03], [7.13, 1.58, 2.45], [4.83, 8.13, 6.14], [3.43, 7.97, 8.66], [5.69, 1.51, 9.07], [3.3, 7.57, 0.24], [7.24, 7.58, 7.55]], "Ba": [[0.6, 8.47, 6.7], [1.32, 2.59, 8.97], [6.55, 3.94, 5.37], [2.91, 9.26, 3.25], [9.84, 7.93, 1.58], [5.1, 5.22, 9.06], [8.41, 2.31, 10.67], [4.2, 2.31, 0.84], [6.2, 10.1, 0.31], [7.68, 10.36, 4.31]], "O": [[8.57, 0.68, 1.91], [7.17, 3.04, 1.52], [9.85, 9.13, 8.65], [7.54, 6.37, 8.76], [10.96, 4.14, 4.35], [9.96, 10.35, 6.21], [10.33, 7.13, 4.63], [3.43, 0.31, 3.67], [7.07, 2.27, 8.3], [11.05, 6.6, 8.38], [3.19, 6.48, 7.75], [9.45, 4.52, 9.2], [1.92, 8.75, 8.96], [4.26, 2.56, 8.65], [7.44, 4.77, 10.78], [7.44, 11.24, 6.73], [2.46, 9.1, 0.42], [10.23, 10.91, 3.52], [7.95, 6.12, 4.46], [1.23, 6.07, 5.66], [0.02, 1.5, 5.28], [4.48, 8.99, 7.69], [8.69, 10.07, 11.31], [7.16, 9.25, 8.13], [0.91, 11.0, 10.29], [1.21, 10.61, 5.01], [10.79, 1.95, 2.5], [11.32, 3.71, 7.24], [10.74, 1.39, 10.55], [6.79, 1.58, 4.18], [0.88, 4.15, 1.74], [4.33, 7.61, 1.65], [4.18, 7.46, 10.16], [5.91, 6.85, 6.71], [3.44, 7.62, 5.25], [2.27, 1.14, 7.12], [1.94, 2.83, 3.97], [1.8, 1.66, 0.28], [5.97, 1.07, 10.69], [8.53, 7.93, 6.38], [11.19, 8.71, 10.77], [11.1, 11.24, 1.1], [9.34, 5.4, 6.44], [4.65, 2.97, 3.31], [5.62, 9.59, 5.56], [7.84, 5.89, 1.85], [4.31, 1.64, 5.6], [5.16, 4.94, 0.84], [9.08, 0.22, 8.59], [3.77, 4.65, 5.53], [9.32, 6.79, 10.63], [5.07, 0.23, 7.99], [7.45, 8.24, 2.84], [8.99, 2.37, 6.23], [5.73, 6.02, 3.41], [5.7, 0.53, 2.21], [0.73, 6.5, 2.81], [2.18, 6.21, 0.52], [3.06, 5.2, 2.78]], "Si": [[1.66, 5.53, 1.88], [8.47, 5.62, 9.87], [0.56, 0.75, 0.0], [10.14, 0.52, 2.27], [7.19, 6.68, 3.12], [9.05, 6.68, 5.51]], "Zr": [[10.06, 10.61, 10.14], [2.17, 1.02, 5.08]]}}, "density": {"method": "The volume that VASP's r²SCAN+rVV10 gave after the learned potential's quench.", "known_error": "It was 4% from the measured density (root mean square) in 45 oxide glasses and dense films.", "g_per_cm3": 3.64}, "thermal_conductivity": {"method": "Calculated by the harmonic theory of Allen and Feldman, in r²SCAN+rVV10 without spin, by our plane-wave PAW DFT code. That relaxed the cell's atoms again at its volume, to 0.003 eV/Å, and found its force constants by perturbation theory, at 500 eV and Γ. They were interpolated to 4×4×4 wavevectors, with the long-ranged forces of the Born charges. A mode's diffusivity sums its couplings to the others by the heat flux, and we gave that sum's delta function a Gaussian's standard deviation of 1.3 meV, which is four spacings of the lower half of the modes. The modes have Bose–Einstein statistics, and the structure is frozen at every temperature. Anharmonicity, the long free paths of sound waves, any electrons' heat and a film's interfaces are left out.", "known_error": "It usually reads low, and it failed its check on films. For about 55 bulk oxide glasses at room temperature, it gave a median 0.8 of the measured value, and 0.65 to 1.1 for eight in ten. About a quarter of those were measured as diffusivities, which we multiplied by our own heat capacities. For 19 oxide and nitride films the median was 0.8 too, but that range was 0.5 to 1.6, and it predicted the changes between one laboratory's films no better than assuming none. In–Zn and In–Ga–Zn oxides read 0.45 to 0.75, and no oxide of Hf or Zr could be checked. Other temperatures are nearly unchecked, and the cold values can be much lower still, as Si₃N₄'s was at 100 K.", "at_300_k_w_per_m_k": 0.678, "along_x_y_and_z_at_300_k_w_per_m_k": [0.756, 0.582, 0.696], "by_temperature_w_per_m_k": {"100 K": 0.335, "150 K": 0.467, "200 K": 0.561, "250 K": 0.628, "300 K": 0.678, "400 K": 0.742, "500 K": 0.779, "600 K": 0.802}}, "dielectric_response": {"method": "Perturbation theory in r²SCAN+rVV10 by our DFT code, on a shifted 2×2×2 mesh, with the ions' part from the harmonic modes at Γ. One soft mode can dominate that part in a cell.", "known_error": "These weren't themselves checked against measurements. In 356 oxide cells both constants were a median 2% above those of a method in VASP, whose static constant erred by about 25% against measured oxides. That one was 1.6 to 1.8 times too high for five of nine films with much La or Zr, and only 0.4 to 0.6 of the four highest measured constants, those of Nb₂O₅, SrTa₂O₆, LaLuO₃ and a bismuth borate.", "electronic_dielectric_constant": 2.74, "static_dielectric_constant": 8.92, "mean_born_charges_e": {"Al": 2.54, "Ba": 2.63, "O": -1.83, "Si": 3.01, "Zr": 3.95}}, "run_times": ["r²SCAN+rVV10 relaxation, perturbation theory with a field and Allen–Feldman sums in our DFT code (99 atoms): 391 s on 16 vCPUs (AMD EPYC)."]}